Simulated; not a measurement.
{"formula": "La6In2C", "space_group": "Fm-3m", "property": "relaxed structure and formation energy", "method": {"name": "r²SCAN", "program": "dft", "known_error": "On alloys and other crystals with few anions or none in our tests, it missed measured formation enthalpies by 0.05 eV per atom and volumes by 1.5% on average. Its competing phases and elements may have used any of our builds. Put on one zero, their energies agreed within 0.13 meV per atom in nine of ten, but about one magnetic run in fifty ended in another state."}, "notes": ["A learned potential took the relaxation's first steps, and DFT finished it. No distortion of lower symmetry was looked for, except any that an order of spins or orbitals brings, so the crystal may be unstable against one.", "The states at the Fermi level are averaged over about 0.1 eV.", "Our list of phases has no other structure of this formula, so none was compared."], "values": {"formation_energy_eV_per_atom": -0.457, "energy_above_hull_meV_per_atom": 2, "cohesive_energy_eV_per_atom": 4.46, "band_gap_eV": 0.0, "states_at_fermi_level_per_eV_per_atom": 0.54, "unenhanced_sommerfeld_coefficient_mJ_per_K2_per_mol_of_atoms": 1.27, "density_g_per_cm3": 6.48, "volume_Å3_per_atom": 30.63, "magnetic_order": "antiferromagnetic", "kind_of_order_is_decided_in_this_method": true, "net_moment_μB_per_formula_unit": 0.0, "dimensions_of_bonding": 3, "is_polar": false, "nearest_neighbours_Å": {"La–C": 2.52, "La–In": 3.65}, "neighbours": {"La": "1 C at 2.52 Å, 8 La (4 at 3.57 and 4 at 3.74 Å) and 4 In at 3.65 Å", "In": "12 La at 3.65 Å [cuboctahedron]", "C": "6 La at 2.52 Å [CLa₆ octahedron]"}, "lowest_mixture_of_other_formulas": [{"formula": "La9In3C2", "space_group": "P-3m1", "share_of_atoms": 0.778, "formation_energy_eV_per_atom": -0.479, "structure_is_from": "Alexandria"}, {"formula": "La3In", "space_group": "P6_3/mmc", "share_of_atoms": 0.222, "formation_energy_eV_per_atom": -0.392, "structure_is_by_analogy": true}], "energy_above_that_mixture_meV_per_atom": 2}, "structure": {"cell": {"a": 10.331}, "sites": [["La", "24e", 0.2441, 0, 0], ["In", "8c", 0.25, 0.25, 0.25], ["C", "4a", 0, 0, 0]], "relaxed_in": "r²SCAN", "before_relaxation": {"source": "a calculated one from the Alexandria database", "space_group": "Fm-3m", "cell": {"a": 10.335}, "sites": [["La", "24e", 0.2439, 0, 0], ["In", "8c", 0.25, 0.25, 0.25], ["C", "4a", 0, 0, 0]]}}, "notes_on_the_results": {"notes": ["The hull is built from a list of measured and predicted phases of these elements, in the same method. Most of those were relaxed by a learned potential and then loosely by DFT, which in a few left the potential's cell as it was. Unlike the crystal, the competing phases and elements weren't searched for opposed orders of spins that no one atom holds, which could lower some of them.", "The formation energy is relative to double hcp La, tetragonal In and graphite.", "The La₃In in the mixture lies 6 meV per atom below a measured form, which is in space group Pm-3m (COD 1538828).", "The relaxed crystal is itself among the listed phases, one from Alexandria.", "Each spin is spread over several atoms or lies between them. The spin density's absolute value adds up to 1.13 μB per formula unit, and the moments within atomic spheres, without their signs, to 0.25. The state that counts as parallel spins has a net moment of 1.26 μB per formula unit. DFT often gives a metal weak moments that the real one lacks, so this one's may not be real."]}, "run_times": {"relaxation_and_ground_state": ["The learned potential PET-MAD, first guess at the structure, which DFT may not use (9 atoms): 10 s on 4 vCPUs (AMD EPYC).", "r²SCAN single point, 10 runs: from 9 s (9 atoms, 5×5×5 k-mesh, light settings) to 80 s (9 atoms, 5×5×5 k-mesh, spin-polarised, light settings) on 4 vCPUs, summing to 4.8 min.", "r²SCAN single point, 2 runs (18 atoms, 64 k-points, spin-polarised, light settings): 15 to 30 s each on 16 vCPUs (Intel Xeon).", "r²SCAN relaxation (9 atoms, 5×5×5 k-mesh, spin-polarised, 3 steps): 7 s on 16 vCPUs (AMD EPYC).", "r²SCAN relaxation (9 atoms, 5×5×5 k-mesh, 4 steps): 23 s on 4 vCPUs (Intel Xeon).", "r²SCAN single point, 12 runs (spin-polarised): from 23 s (9 atoms, 4×4×4 k-mesh, light settings) to 7.4 min (18 atoms, 512 k-points) on 4 vCPUs (Intel Xeon), summing to 29 min.", "r²SCAN single point with band energies (18 atoms, 256 k-points, bands at 68 k-points, spin-polarised): 11 min on 4 vCPUs (Intel Xeon).", "Together these used 3.2 vCPU-hours."]}}